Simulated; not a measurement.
{"layers_of": "CH", "formula": "CH", "series": "Only the coverage changes.", "face": "tetragonal MoSi₂(110)", "about": "Part of a network of reactions for the thermal atomic layer deposition of MoSi2 on itself. The slab was cut from the crystal at rev-vdW-DF2's lattice (a = 3.215, c = 7.867 Å), and is 6.8 Å thick, with its lowest 50% of atoms held and Mo and Si outermost. In rev-vdW-DF2 its surface energy is 8% above that of the lowest face that was tried, (112), at chemical potentials midway between those of the film's equilibria with its two neighbouring solids. In rev-vdW-DF2's tests of this slab with Cl, CO and an adatom, a finer k-mesh than the energies' moved an energy of adsorption by up to 0.005 eV (0.2%), a wider cell (where the site was the same) by 0.007 eV (0.3%), and more held layers by 0.04 eV (2.1%), where the percentages are of those energies' mean size. The film is taken to be this form of the crystal, though it may grow in another, or be amorphous.", "method": "Plane-wave PAW DFT in our DFT code. rev-vdW-DF2 made the structures and vibrations, from starts that learned potentials proposed, and r²SCAN+rVV10, optB88-vdW and RPBE are single points on those structures. optB88-vdW is close kin to rev-vdW-DF2, so their agreement shows little. RPBE has no dispersion, so it binds large fragments too weakly, to the slab and to each other. A star marks what is adsorbed. Energies are electronic, with no zero-point energy unless they say so. PET-MAD ran with D3 dispersion. The slab is Mo28Si56, with its lowest 42 atoms held, in a cell of 1.25 nm² by 22.5 Å, with a dipole correction. Its k-mesh is 2×2 shifted for structures and 3×3 for energies, which are extrapolated from a Gaussian smearing of 0.2 eV. Each energy had a search for lower electronic states. rev-vdW-DF2's also tested for a magnet, and the other methods have spin only where it found one. Each layer is the lowest that was found with every copy whole and touching the slab, and with no atom of the slab over about 1.8 Å from its site. It has to repeat with the cell, so an order that doesn't fit is missed. Copies may not come within bonding distance, of about 1.25 single bonds, except by metal, Si or B atoms, or as bare P. Nothing here tests a layer against breaking up, or against a compound of the film.", "known_errors": ["Against 9 binding energies of H, O and small molecules on Ru, Rh and Ir, derived from measurements, the mean absolute error was 0.33 eV (29% of the mean size) in rev-vdW-DF2, 0.49 (43%) in r²SCAN+rVV10, 0.33 (29%) in optB88-vdW and 0.29 (25%) in RPBE. In rev-vdW-DF2, all of them were too strong. RPBE's error is mostly that of NH₃ and two alkanes, which it binds too weakly or not at all. In rev-vdW-DF2, 7 differences between them of over 0.2 eV (0.61 on average) were 25% off, and 100% had the right sign. So rev-vdW-DF2 missed our pass mark (0.2 eV and 25%, with differences under 50% off and 85% right in sign). Trends between faces are barely tested. No measured case had a halogen, a precursor or a large ligand, or was on Mo or a compound.", "Against the 7 densest layers seen in vacuum on Ru and Rh, the mean absolute error was 0.10 of a layer (17% of the mean size) in rev-vdW-DF2, 0.14 (23%) in r²SCAN+rVV10, 0.10 (17%) in optB88-vdW and 0.08 (14%) in RPBE. Ours end where one more molecule binds by under 30 kT, partly at assumed temperatures, and Cl's and Br's were 56% and 31% too dense in rev-vdW-DF2, though slow sticking may limit the measured ones. Against 2 measured falls of binding with coverage on Ru, the mean absolute error was 0.18 eV (41% of the mean size) in rev-vdW-DF2, 0.15 (34%) in r²SCAN+rVV10, 0.18 (40%) in optB88-vdW and 0.07 (16%) in RPBE. So rev-vdW-DF2 met our pass mark (20% in the layers, and 0.2 eV and 50% in the falls). No measured case was of a large ligand, or on Mo or a compound.", "For 42 random fragments and faces, a search twice as long from another seed differed by 0.010 eV a copy on average over 216 counts (4% of their mean change with coverage), and 0.24 at worst, where no atom of the slab had moved by over 0.8 Å. Where one had, it was 0.037 eV a copy on average over 69 counts (11% of their mean change with coverage), and 0.23 at worst.", "In 54 random cases with no spin in the narrower cells, VASP's r²SCAN+rVV10 gave the changes in a copy's mean energy with coverage within 0.011 eV of this program's on average (2.4% of their mean size), and 0.05 eV at worst."], "search": "At each count the learned potential PET-MAD began 64 to 112 relaxations, of ordered and random arrangements and of changes to the lowest. Another learned potential also ranked the lowest, with short anneals. DFT relaxed up to 4 of each count, and a lower one may exist.", "reaction": "CH4(g) → CH* + 1.5 H2(g)", "how_to_read": "A further copy's energy is the mean for those added since the row before. Structures have z from the clean slab's highest atom. Distances between copies leave out H. Only the last listed copy vibrates, with everything else still, and it needn't be a typical one.", "clean_face_in_rev-vdW-DF2": {"sides_Å": [[12.02, 0.0], [-6.0, 10.42]], "repeats_of_its_smallest_cell": 7, "work_function_eV": 4.45, "highest_atoms_Å": "Si -1.30 7.20 -2.26; Si -4.73 10.17 -2.26; Si 2.13 4.22 -2.26; Si 2.99 8.68 -2.26; Si 5.56 1.24 -2.26; Si 6.42 5.71 -2.26; Si 9.86 2.73 -2.26; Si 0.45 9.17 -2.26; Si 3.02 1.73 -2.26; Si 3.88 6.20 -2.26; Si 10.75 0.25 -2.26; Si 7.31 3.22 -2.26; Si -3.84 7.69 -2.26; Si -0.41 4.71 -2.26; Mo -2.14 9.67 -2.31; Mo 0.43 2.23 -2.31; Mo 1.29 6.70 -2.31; Mo 8.16 0.74 -2.31; Mo 4.72 3.72 -2.31; Mo 5.58 8.19 -2.31; Mo -3.00 5.21 -2.31; Si -0.90 9.43 0.00; Si 1.68 1.99 0.00; Si 2.54 6.45 0.00; Si 9.40 0.50 0.00; Si 5.97 3.48 0.00; Si 6.83 7.94 0.00; Si -1.76 4.97 0.00; Si 0.04 6.94 0.00; Si -3.39 9.92 0.00; Si 3.48 3.96 0.00; Si 4.34 8.43 0.00; Si 6.91 0.99 0.00; Si 7.77 5.45 0.00; Si -0.82 2.48 0.00; Mo -2.57 7.44 -0.11; Mo 0.00 0.00 -0.11; Mo 0.86 4.46 -0.11; Mo 1.72 8.93 -0.11; Mo 4.29 1.49 -0.11; Mo 5.15 5.95 -0.11; Mo 8.59 2.98 -0.11"}, "layers": [{"copies": 1, "per_nm²": 0.8, "each_further_copy_eV": {"rev-vdW-DF2": 0.3, "r²SCAN+rVV10": 0.25, "optB88-vdW": 0.3, "RPBE": 0.74, "range": "0.49 eV, 123% of their mean size (0.05 eV without RPBE)", "signs": "agree"}, "in_rev-vdW-DF2": {"copies_by_their_bonds": {"C to 2 Mo and 2 Si": 1}, "bonds_to_the_slab_Å": {"C–Mo": "2.46", "C–Si": "1.83"}, "mean_bader_charge_e": -1.76, "work_function_eV": 4.39, "largest_move_of_a_slab_atom_Å": 0.26, "the_last_copy's_wavenumbers_cm-1": "283 563 686 695 875 3021", "structure_Å": "C 2.15 0.74 0.94; H 2.15 0.75 2.03"}}, {"copies": 3, "per_nm²": 2.4, "each_further_copy_eV": {"rev-vdW-DF2": 0.51, "r²SCAN+rVV10": 0.55, "optB88-vdW": 0.52, "RPBE": 0.94, "range": "0.43 eV, 68% of their mean size (0.04 eV without RPBE)", "signs": "agree"}, "mean_of_all_copies_eV": {"rev-vdW-DF2": 0.44, "r²SCAN+rVV10": 0.45, "optB88-vdW": 0.45, "RPBE": 0.87}, "in_rev-vdW-DF2": {"copies_by_their_bonds": {"C to 2 Mo and 2 Si": 3}, "bonds_to_the_slab_Å": {"C–Mo": "2.40 to 2.54", "C–Si": "1.83 to 1.86"}, "to_the_nearest_other_copy_Å": "6.01", "mean_bader_charge_e": -1.73, "work_function_eV": 4.33, "largest_move_of_a_slab_atom_Å": 0.26, "the_last_copy's_wavenumbers_cm-1": "294 563 678 697 873 3026", "structure_Å": "C -0.85 5.95 0.89; H -0.85 5.95 1.99; C 8.15 0.74 1.15; H 8.15 0.73 2.25; C 2.15 0.74 0.91; H 2.15 0.74 2.01"}}, {"copies": 7, "per_nm²": 5.6, "each_further_copy_eV": {"rev-vdW-DF2": 1.16, "r²SCAN+rVV10": 1.25, "optB88-vdW": 1.16, "RPBE": 1.56, "range": "0.40 eV, 31% of their mean size (0.09 eV without RPBE)", "signs": "agree"}, "mean_of_all_copies_eV": {"rev-vdW-DF2": 0.85, "r²SCAN+rVV10": 0.91, "optB88-vdW": 0.85, "RPBE": 1.26}, "in_rev-vdW-DF2": {"copies_by_their_bonds": {"C to 2 Mo and 2 Si": 7}, "bonds_to_the_slab_Å": {"C–Mo": "2.54 to 2.69", "C–Si": "1.83 to 1.85"}, "to_the_nearest_other_copy_Å": "3.89 to 3.91", "mean_bader_charge_e": -1.68, "work_function_eV": 4.39, "largest_move_of_a_slab_atom_Å": 0.22, "the_last_copy's_wavenumbers_cm-1": "233 577 661 692 863 3056", "structure_Å": "C 8.15 0.79 1.25; H 8.15 0.78 2.34; C -1.29 3.72 1.03; H -1.29 3.72 2.12; C 2.54 2.98 1.02; H 2.57 2.97 2.11; C -2.16 9.72 1.23; H -2.19 9.71 2.32; C 5.60 8.14 1.23; H 5.63 8.15 2.32; C 1.29 6.65 1.25; H 1.29 6.66 2.34; C 6.90 4.46 1.02; H 6.88 4.47 2.11"}}, {"copies": 8, "per_nm²": 6.4, "each_further_copy_eV": {"rev-vdW-DF2": 2.29, "r²SCAN+rVV10": 2.42, "optB88-vdW": 2.28, "RPBE": 2.67, "range": "0.39 eV, 16% of their mean size (0.14 eV without RPBE)", "signs": "agree"}, "mean_of_all_copies_eV": {"rev-vdW-DF2": 1.03, "r²SCAN+rVV10": 1.1, "optB88-vdW": 1.03, "RPBE": 1.44}, "in_rev-vdW-DF2": {"copies_by_their_bonds": {"C to 2 Mo and 2 Si": 6, "C to 1 Mo and 2 Si": 2}, "bonds_to_the_slab_Å": {"C–Mo": "1.85 to 2.69", "C–Si": "1.82 to 2.41"}, "to_the_nearest_other_copy_Å": "3.10 to 3.96", "mean_bader_charge_e": -1.55, "work_function_eV": 4.21, "largest_move_of_a_slab_atom_Å": 0.23, "the_last_copy_is_bonded": "C to 2 Mo and 2 Si", "the_last_copy's_wavenumbers_cm-1": "246 583 669 705 872 3056", "structure_Å": "C 4.69 3.68 1.22; H 4.67 3.61 2.31; C 4.11 0.45 1.58; H 3.99 -0.16 2.48; C -0.44 8.18 1.04; H -0.43 8.20 2.13; C 0.43 2.22 1.27; H 0.44 2.22 2.36; C -3.00 5.26 1.26; H -2.99 5.26 2.35; C 8.18 0.72 1.28; H 8.17 0.73 2.37; C 7.77 8.91 1.04; H 7.75 8.94 2.13; C 3.39 7.47 1.02; H 3.42 7.47 2.11"}}, {"copies": 10, "per_nm²": 8.0, "each_further_copy_eV": {"rev-vdW-DF2": 2.71, "r²SCAN+rVV10": 2.91, "optB88-vdW": 2.68, "RPBE": 3.16, "range": "0.48 eV, 17% of their mean size (0.23 eV without RPBE)", "signs": "agree"}, "mean_of_all_copies_eV": {"rev-vdW-DF2": 1.37, "r²SCAN+rVV10": 1.46, "optB88-vdW": 1.36, "RPBE": 1.78}, "in_rev-vdW-DF2": {"copies_by_their_bonds": {"C to 2 Mo and 2 Si": 5, "C to 1 Mo and 2 Si": 4, "C to 1 Mo": 1}, "bonds_to_the_slab_Å": {"C–Mo": "1.84 to 2.68", "C–Si": "1.79 to 2.00"}, "to_the_nearest_other_copy_Å": "2.97 to 3.84", "mean_bader_charge_e": -1.54, "work_function_eV": 4.07, "largest_move_of_a_slab_atom_Å": 0.63, "the_last_copy_is_bonded": "C to 2 Mo and 2 Si", "the_last_copy's_wavenumbers_cm-1": "207 592 684 726 887 3069", "structure_Å": "C 8.15 0.83 1.30; H 8.17 0.84 2.39; C -2.15 9.73 1.27; H -2.16 9.69 2.37; C 3.96 5.40 1.41; H 4.28 5.17 2.43; C -2.77 6.16 1.30; H -2.83 5.93 2.37; C 6.83 4.42 1.02; H 6.83 4.42 2.11; C 1.05 6.77 1.36; H 0.79 6.83 2.42; C 5.59 8.27 1.19; H 5.63 8.30 2.28; C 0.13 0.94 1.60; H 0.24 1.53 2.52; C -1.10 3.68 1.03; H -1.16 3.65 2.12; C 2.40 2.89 1.05; H 2.40 2.86 2.15"}}, {"copies": 11, "per_nm²": 8.8, "mean_of_all_copies_eV": {"rev-vdW-DF2": 1.47, "r²SCAN+rVV10": 1.59, "optB88-vdW": 1.45, "RPBE": 1.9}, "in_rev-vdW-DF2": {"copies_by_their_bonds": {"C to 2 Mo and 2 Si": 6, "C to 1 Mo and 2 Si": 4, "C to 1 Mo": 1}, "bonds_to_the_slab_Å": {"C–Mo": "1.84 to 2.63", "C–Si": "1.79 to 2.41"}, "to_the_nearest_other_copy_Å": "2.81 to 3.22", "mean_bader_charge_e": -1.48, "work_function_eV": 3.92, "largest_move_of_a_slab_atom_Å": 1.71, "the_last_copy_is_bonded": "C to 2 Mo and 2 Si", "the_last_copy's_wavenumbers_cm-1": "333 551 706 762 871 3034", "structure_Å": "C 0.23 0.91 1.64; H 0.38 1.39 2.61; C 1.43 6.79 1.28; H 1.53 6.75 2.37; C 2.30 11.01 1.28; H 2.36 11.03 2.37; C 8.47 4.38 1.57; H 7.80 4.24 2.43; C 4.94 5.00 1.52; H 4.82 4.41 2.44; C -0.46 3.76 1.46; H 0.21 3.54 2.30; C 2.68 2.94 1.03; H 2.68 2.95 2.13; C -2.09 9.73 1.23; H -2.09 9.69 2.32; C -1.57 6.72 1.63; H -1.25 7.34 2.48; C 5.62 8.21 1.18; H 5.62 8.21 2.27; C 6.14 2.36 0.95; H 6.26 2.43 2.04"}}, {"copies": 12, "per_nm²": 9.6, "mean_of_all_copies_eV": {"rev-vdW-DF2": 1.6, "r²SCAN+rVV10": 1.72, "optB88-vdW": 1.58, "RPBE": 2.05}, "in_rev-vdW-DF2": {"copies_by_their_bonds": {"C to 1 Mo and 2 Si": 6, "C to 2 Mo and 2 Si": 6}, "bonds_to_the_slab_Å": {"C–Mo": "1.87 to 2.60", "C–Si": "1.79 to 2.38"}, "to_the_nearest_other_copy_Å": "2.73 to 3.06", "mean_bader_charge_e": -1.54, "work_function_eV": 4.04, "largest_move_of_a_slab_atom_Å": 1.57, "the_last_copy_is_bonded": "C to 1 Mo and 2 Si", "the_last_copy's_wavenumbers_cm-1": "379 519 543 655 826 3013", "structure_Å": "C 1.38 5.73 1.55; H 0.83 5.74 2.51; C -1.55 3.84 1.06; H -1.52 3.87 2.15; C 11.10 0.94 1.22; H 11.07 0.99 2.32; C 6.88 4.54 1.07; H 6.92 4.49 2.16; C 5.82 8.15 1.20; H 5.94 8.16 2.28; C -0.41 8.24 0.92; H -0.50 8.35 2.01; C 2.25 11.16 1.35; H 2.38 11.14 2.44; C -2.80 6.41 1.49; H -2.91 5.81 2.39; C 5.40 2.02 1.41; H 5.37 2.56 2.37; C 1.97 0.54 0.96; H 2.04 0.61 2.04; C 2.79 3.14 0.89; H 2.73 3.14 1.98; C 2.92 8.30 1.69; H 2.99 8.88 2.61"}}], "denser_layers": "With 13 copies PET-MAD's relaxations left no such layer: two copies came within bonding distance (17 starts); one of the slab's atoms left its site (15 starts). DFT didn't try that count. So the last row is where the search ended, and a real layer may saturate before or after it.", "whether_the_methods_agree_on_further_copies": {"margin_eV": 0.05, "on_each_member's_sign": {"agree": 5, "disagree": 0}, "on_each_pair's_order": {"agree": 10, "disagree": 0}}, "doubts": ["Some of these results are doubtful; see the notes after them."], "notes_on_the_results": {"doubts": ["With 11, 12 in the cell, atoms of the slab move by up to 1.7 Å, which the listed structures don't show. So those energies include a lifting of atoms or a rebuilding of the face, which wasn't searched for itself. They can lie several eV a cell above the lowest, so no further copy's energy is listed between such a row and the next."]}, "run_times": ["a search for a fragment's layers with the learned potential PET-MAD (112 atoms): 1,802 s on 16 vCPUs (AMD EPYC).", "anneals by molecular dynamics, and relaxations with a learned potential, and not DFT, 7 runs (86 to 108 atoms): 25 to 139 s each on one shared H100.", "relaxations with a learned potential, and not DFT, 7 runs (86 to 108 atoms): 1 to 2 s each on one shared H100.", "rev-vdW-DF2 relaxation of a slab in our DFT code, 27 runs (84 to 108 atoms): 23 to 300 s each on 16 vCPUs (AMD EPYC, Intel Xeon).", "rev-vdW-DF2 single point on a slab in our DFT code, with a search for lower electronic states, 9 runs (84 to 108 atoms): 35 to 1,232 s each on 16 vCPUs (AMD EPYC, Intel Xeon).", "r²SCAN+rVV10 single point on a slab in our DFT code, with a search for lower electronic states, 8 runs (84 to 108 atoms): 143 to 251 s each on 16 vCPUs (AMD EPYC, Intel Xeon).", "optB88-vdW single point on a slab in our DFT code, with a search for lower electronic states, 8 runs (84 to 108 atoms): 35 to 150 s each on 16 vCPUs (AMD EPYC, Intel Xeon).", "RPBE single point on a slab in our DFT code, with a search for lower electronic states, 8 runs (84 to 108 atoms): 29 to 116 s each on 16 vCPUs (AMD EPYC, Intel Xeon).", "rev-vdW-DF2 force constants of an adsorbate by finite differences in our DFT code, 7 runs (86 to 108 atoms): 153 to 408 s each on 16 vCPUs (AMD EPYC, Intel Xeon)."]}